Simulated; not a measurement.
{"formula": "Y2ZnSe4", "space_group": "Fd-3m", "property": "point defect", "of": {"defect": "interstitial Se"}, "method": {"name": "r²SCAN+rVV10 supercell at one k-point, searched from several starting structures in PBEsol, corrected for its size, and set against HSE06's band edges", "program": "VASP 6.6.1, with our DFT code for the band edges and the permittivity, and pydefect 0.10.1 for the correction"}, "notes": ["Charges from +2 to −2 were calculated, in a supercell of 56 atoms whose images lie 11.4 Å apart. There, at one mean-value k-point, away from Γ, VASP relaxed 16 defect structures with PBEsol, and then, with r²SCAN+rVV10, the best at each charge that the defect held. A relaxation stops, often at its first step in the second functional, once it is predicted to gain under 4 meV more in the first or 8 meV in the second, and that gain is counted. One that runs out of steps may have up to 50 meV left. The size correction (after Kumagai and Oba) uses a static permittivity of 14.6.", "The remaining notes are on the crystal's structure and ground state.", "A real form can lie above another if it is made at high pressure or temperature. DFT can also misrank two forms, as r²SCAN puts rutile above anatase, and hcp Co above bcc."], "caution": "Some of these results are doubtful; see the notes after them.", "values": {"host_band_gap_eV": 1.06, "stable_charges": [2, 1, 0], "transition_levels": [{"charges": "+2/+1", "above_valence_band_eV": 0.21, "below_conduction_band_eV": 0.84}, {"charges": "+1/0", "above_valence_band_eV": 0.36, "below_conduction_band_eV": 0.7}], "formation_energy_with_fermi_level_at_valence_band_top_eV": {"+2": 1.13, "+1": 1.35, "0": 1.7}, "formation_energy_with_fermi_level_in_mid_gap_eV": 1.7, "growth_for_these_energies": {"favours_the_defect": "most", "chemical_potentials_from_elements_at_0_K_eV": {"Se": -0.23}, "in_equilibrium_with": ["the phases into which the crystal would decompose, in its place", "solid Y₂Se₃ from the Materials Project", "solid Y₈Se₁₅ (structure by analogy)"]}, "opposite_growth": {"chemical_potentials_from_elements_at_0_K_eV": {"Se": -1.66}, "in_equilibrium_with": ["the phases into which the crystal would decompose, in its place", "elemental Zn", "solid ZnSe from the Materials Project"], "adds_to_formation_energy_eV": 1.42}, "unpaired_electrons": {"+2": 0, "+1": 1, "0": 0}, "capture_of_a_carrier": {"charge_before": 1, "captures": "electron", "zero_phonon_line_eV": 0.7, "relaxation_energy_eV": 0.42, "mean_phonon_energy_meV": 21, "huang_rhys_factor": 20.0, "classical_barrier_to_nonradiative_capture_eV": 0.05, "emission_peak_if_radiative_eV": null, "emission_width_at_300_K_eV": null}}, "structure": {"origin_choice": 2, "cell": {"a": 11.412}, "sites": [["Y", "16c", 0, 0, 0], ["Zn", "8b", 0.375, 0.375, 0.375], ["Se", "32e", 0.2492, 0.2492, 0.2492]], "relaxed_in": "r²SCAN+rVV10", "starting_structure": "a calculated one from the Materials Project"}, "ground_state": {"method": "r²SCAN+rVV10", "program": "our DFT code", "energy_above_hull_meV_per_atom": 47, "magnetic_order": "none"}, "notes_on_the_results": {"notes": ["Aligned by the mean electrostatic potential, HSE06's valence-band top lies 0.28 eV below r²SCAN+rVV10's, and its conduction-band bottom 0.16 eV above r²SCAN+rVV10's, whose gap is 0.62 eV with the supercell's settings. Unless it is said below, a deep level stays put while those edges move, so its depth changes by that edge's shift.", "At a charge of 0, it has 2 Se at 2.42 to 2.87 Å, 2 Y at 2.74 to 2.91 Å and 1 Zn at 2.90 Å, and one Se atom has moved 1.1 Å away from it. At a charge of +1, with one unpaired electron and 54% of the atoms' spin on two Se, it has 1 Se at 2.36 Å and 1 Y at 2.85 Å, and one Se atom has moved 1.1 Å away from it. At a charge of +2, it has 3 Se at 2.43 to 2.74 Å, and one Zn atom has moved 2.3 Å away from it.", "These energies put the crystal 47 meV per atom above its competing phases of other formulas, so it is taken as level with them, which narrows the chemical potentials' range or fixes them. From its element at 0 K, whatever else that would form, it costs 0.23 eV less.", "At a charge of +1 the defect can capture an electron from the conduction-band bottom, which frees 0.70 eV. The atoms then move, by 3.7 amu^½ Å in mass-weighted distance, and give 0.42 eV to phonons, so the emission peaks at 0.28 eV. Of that relaxation, 0.13 eV is the correction for the cell's size, mostly for the ions' polarisation beyond it. The motion and its forces are only those within the cell. By the forces that set off that motion, the phonons' mean energy is 21 meV, and so the Huang–Rhys factor is 20. That makes the band 0.22 eV wide at half its height in the cold, and 0.36 eV at 300 K. The two states' parabolas cross 0.05 eV up, which is the classical barrier to capture without light. Any error in HSE06's gap passes into these energies. Stiff modes rule the phonons' mean energy, so the Huang–Rhys factor is a lower bound. By these energies so much of what the capture frees goes to phonons that it would hardly give light, so its peak and width are only for information. In our tests in GaN, this method's emission peaks were 0.15 to 0.9 eV too low.", "That near the valence-band top, and at so high a charge, (+2/+1) may not lie in the gap at all, given the error of the correction for the cell's size.", "With the Fermi level at the valence-band top, the formation energy is 7.17 eV at a charge of −2. By these runs that charge is never stable, and in a larger cell the defect may not keep it.", "The level (+2/+1) lies inside r²SCAN's own valence band, and would leave the gap if it moved with that edge to HSE06's. The charge +1 is stable by only 0.07 eV, which is within this method's error, so it may not be stable at all. Each charge's spin was chosen at a k-point that splits degenerate levels, and in PBEsol unless another came close there, so a higher one may be the true one. Only its likeliest places were calculated, so a lower one may have been missed. At a charge of +2 it has pushed one Zn so far that it may have taken that atom's site, and left that atom as the interstitial. The two may then cost less apart. Only the nearest neighbours are listed, so longer bonds may be left out.", "The remaining notes are on the crystal's structure and ground state.", "Another structure of this formula, one built by analogy with a form of Y₂ZnS₄, in space group Pnma, lies 24 meV per atom below the crystal.", "At its size, the gap in r²SCAN+rVV10 is typically 20 to 40% too narrow, by our tests, and can be under half the real one."], "on_the_method": {"known_error": "This sort of defect wasn't checked systematically, but donors' levels deeper than 0.1 eV were 0.4 eV from measured ones on average, and anion vacancies' 0.6 eV; formation energies were 0.5 eV off for Schottky and Frenkel pairs, nearly all in halides, and a like calculation of neutral oxygen vacancies was 0.8 eV off."}}, "run_times": {"this_property": ["Our DFT code, r²SCAN single point, 2 runs (14 atoms): 7 s (3×3×3 k-mesh) and 12 s (5×5×5 k-mesh) on 4 vCPUs (AMD EPYC).", "Our DFT code, r²SCAN single point with band energies, 2 runs (14 atoms, 4×4×4 k-mesh): 11 s (bands at 2 k-points) and 21 s (bands at 32 k-points) on 4 vCPUs (AMD EPYC).", "Our DFT code, HSE06 single point (14 atoms, 4×4×4 k-mesh): 40 s on 16 vCPUs (Intel Xeon).", "Our DFT code, r²SCAN single point with band energies (14 atoms, 4×4×4 k-mesh, bands at 4 k-points): 13 s on 4 vCPUs (Intel Xeon).", "Our DFT code, r²SCAN DFPT Γ-point phonons, permittivity and Born charges with their ground state (14 atoms, 5×5×5 k-mesh, 7×7×7 k-mesh for the density and further k-points of its own for the field's response): 74 s on 16 vCPUs (AMD EPYC).", "pydefect, finite-size charge corrections, 15 runs: 2 to 3 s each on 4 vCPUs (Intel Xeon), summing to 31 s.", "Its runs, timed or not, include those on the perfect crystal, and any on an element, but not those behind its hull of competing phases."]}}